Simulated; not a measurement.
{"formula": "Pb3(AsO4)2", "space_group": "R-3m", "property": "lattice thermal conductivity", "of": {"temperature_K": 300}, "method": {"name": "harmonic phonons by finite displacements in r²SCAN", "program": "Our DFT code for the forces and phonopy 4.13 for the interpolation, with our own scripts for the force constants and sums", "known_error": "In our tests of r²SCAN, 11 of 136 crystals with a measured structure had an imaginary mode, and in 7 crystals whose lowest mode was at 20i to 73i cm⁻¹, VASP's lay within 9 cm⁻¹ of it."}, "notes": ["Wavevectors q are in the reciprocal axes of the conventional cell.", "The vibrations are calculated without spin–orbit coupling, which can shift them with such heavy atoms.", "The remaining notes are on the crystal's structure and ground state.", "The gap in r²SCAN is typically 20 to 30% too narrow, by our tests.", "With spin–orbit coupling a gap in r²SCAN is usually too narrow, so it needn't be nearer the real one than the gap without."], "caution": "Some of these results are doubtful; see the notes after them.", "values": {"conductivity_W_per_m_K": null}, "structure": {"cell": {"a": 5.658, "c": 20.4}, "sites": [["Pb", "3a", 0, 0, 0], ["Pb", "6c", 0, 0, 0.2069], ["As", "6c", 0, 0, 0.4044], ["O", "6c", 0, 0, 0.3219], ["O", "18h", 0.1703, 0.8297, 0.0989]], "relaxed_in": "r²SCAN", "starting_structure": "a calculated one from the Materials Cloud three-dimensional crystals database, as copied in the data set Massive Atomic Diversity"}, "ground_state": {"method": "r²SCAN", "program": "our DFT code", "energy_above_hull_meV_per_atom": 22, "magnetic_order": "none"}, "notes_on_the_results": {"notes": ["No conductivity was calculated, since the Boltzmann equation needs every phonon to be real.", "There are imaginary modes at 4 of the 4 wavevectors that were calculated. The lowest calculated mode is 85i cm⁻¹ at q = (0, 0, 3/2). It has 100% of its kinetic energy on O, and moves the atoms mostly perpendicular to c. O moves furthest. So the crystal would distort at 0 K, unless zero-point motion prevents it. Heat can make such a structure stable, which harmonic phonons can't show.", "The remaining notes are on the crystal's structure and ground state.", "The crystal lies 22 meV per atom above another structure of this formula, a measured one (COD 8103732) in space group P2_1/c."]}, "run_times": {"this_property": ["Our DFT code, r²SCAN single point, 13 runs (13 atoms, 4×4×4 k-mesh): 9 to 19 s each on 4 vCPUs, summing to 3.6 min.", "Our DFT code, r²SCAN single point, 32 runs (26 atoms, 32 k-points): 7 to 13 s each on 16 vCPUs, summing to 5.6 min.", "Our DFT code, r²SCAN DFPT permittivity and Born charges with their ground state (13 atoms, 4×4×4 k-mesh, further k-points of its own for the field's response): 87 s on 4 vCPUs (AMD EPYC 7R43).", "phonopy, phonon spectrum and thermal properties from given force constants (13 atoms): 4 s on 4 vCPUs (AMD EPYC).", "phonopy, phonon density of states from given force constants (13 atoms): 2 s on 4 vCPUs (AMD EPYC).", "Together these used 1.8 vCPU-hours."]}}